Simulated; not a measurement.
{"material": "Ti₂N on ZnO(10-10)", "family": "contacts to zinc oxide and gallium oxide", "design": {"semiconductor": "ZnO", "face": "(10-10)", "contact": "Ti2N"}, "name": "Ti₂N on ZnO(10-10)", "semiconductor": "ZnO", "semiconductor_face": "(10-10)", "contact": "Ti2N", "contact_structure": "relaxed from COD 1100031", "contact_space_group": "P4_2/mnm", "spin": "none, so any magnetic order is left out", "terminating_element": null, "segregated_element": null, "method": "Periodic cells of alternating semiconductor and contact, each with two interfaces and its own orientation of the contact, which takes the strain. The learned potential PET-MAD chose each cell's endings and arrangement. Our DFT code then relaxed all but the semiconductor's middle in r²SCAN (PAW, 480 eV). A barrier joins r²SCAN's Fermi level to the bulk's HSE06 band edges through the electrostatic potential in that middle, with spin–orbit coupling in the valence edge. It and the interface energy are means of the cell's two interfaces. The interface energy is against the bulk semiconductor and the strained contact, whose strain energy is the learned potential's, at the chemical potentials given, which are in the middle of any range that is left free, and against the pure element for any added atoms. That with no reservoir has each cell at the potentials that favour it least, of those that the two crystals allow. A relaxation has settled once its forces are under 0.12 eV/Å and the next step promises under 0.03 eV, or once they are under 0.35 eV/Å and two steps have gained under 0.03 eV.", "check_against_measurements": {"summary": "This method failed its comparison with measurements on such contacts. Against published electron barriers of 28 contacts on ZnO and β-Ga₂O₃, it was 0.57 eV off (root mean square), and 0.28 eV too low on average. The difference between two contacts was 0.75 eV off, which is worse than the 0.25 eV of predicting none, as it makes barriers vary with the metal far more than measured ones do. Compounds and interface energies are unchecked. That comparison came before the search was made to favour stoichiometric faces, and a rerun of most of its cases was still worse than predicting none. The calculated gaps of ZnO and β-Ga₂O₃ are only 2.50 and 4.19 eV, against a measured 3.35 (as quoted in Allen's thesis, University of Canterbury, 2008) and 4.88 (as quoted by Mock et al., Physical Review B 96, 245205, 2017), so hole barriers are probably too low. So these values are this method's, and aren't known to be a real contact's.", "properties": {}}, "notes": ["every interface is clean and at 0 K; the search lets the outer 3 to 4 Å of each crystal mix, which for a reactive metal can take up most or all of the contact, as that may be only 11 Å thick", "the search is short and can miss the lowest arrangement, and the barriers have no image lowering or band bending", "the k-mesh is shifted to leave out the zone's centre, so states at a band's very edge aren't sampled; a negative barrier means that the Fermi level lies in the band, and its size is rough", "VASP supplied the band edges' small steps from the k-mesh to the true extrema, and the spin–orbit shift", "in choosing the cells, any more or less O than a stoichiometric face has was priced at whichever end of the semiconductor's range of chemical potentials favours it least"], "caution": "Some of these results are doubtful; see the notes after them.", "electron_barrier_eV": -0.13, "hole_barrier_eV": 2.63, "hse06_band_gap_eV": 2.5, "interface_energy_J_per_m2": -1.8, "interface_energy_with_no_reservoir_J_per_m2": 0.0, "values_are": "means over the cells", "cells_without_a_result": 0, "barrier_standard_error_eV": 0.27, "barrier_standard_error_is": "from the 0.27 eV by which such a contact's cells usually scatter", "chemical_potentials_against_the_elements_eV": {"Zn": -1.64, "O": -1.64, "Ti": -1.1, "N": -2.2}, "cells": [{"contact_face": "(001)", "contact_strains_percent": [5.9, -1.6], "area_angstrom2": 50.8, "formula": "N18O53Ti36Zn46", "electron_barrier_eV": -0.13, "hole_barrier_eV": 2.63, "interface_energy_J_per_m2": -1.8, "rough_electron_barriers_at_the_semiconductors_upper_and_lower_faces_from_the_field_in_its_middle_eV": [-0.04, -0.22], "k_mesh": [6, 4, 1], "largest_force_eV_per_angstrom": 0.07, "relaxation_settled": true, "thickest_mixed_layer_angstrom": 1.1, "contact_atoms": 54, "contact_atoms_over_3.6_angstrom_from_the_semiconductors": 25, "structure_from_the_learned_potential": {"lattice_angstrom": [[0.0, 5.226, 0.0], [-9.716, 0.0, 0.0], [-3.837, -2.539, 35.774]], "species": ["Ti", "Ti", "N", "Ti", "Ti", "N", "Ti", "N", "Ti", "Ti", "N", "N", "Ti", "O", "N", "Ti", "O", "Ti", "Ti", "O", "Ti", "O", "Zn", "O", "O", "O", "Zn", "O", "Zn", "Zn", "O", "O", "Zn", "O", "O", "Zn", "Zn", "Zn", "O", "Zn", "O", "Zn", "O", "Zn", "O", "Zn", "O", "Zn", "O", "Zn", "O", "Zn", "O", "Zn", "O", "Zn", "O", "Zn", "O", "Zn", "O", "Zn", "O", "Zn", "O", "Zn", "O", "Zn", "O", "Zn", "O", "Zn", "O", "Zn", "O", "Zn", "O", "Zn", "O", "Zn", "O", "Zn", "O", "Zn", "O", "Zn", "Zn", "Zn", "O", "O", "O", "O", "Zn", "O", "Zn", "Zn", "O", "Zn", "Zn", "O", "O", "Zn", "O", "O", "Zn", "Zn", "Zn", "O", "O", "Zn", "Zn", "Zn", "O", "O", "O", "O", "Ti", "Ti", "Ti", "N", "Ti", "O", "N", "N", "Ti", "N", "Ti", "Ti", "Ti", "Ti", "Ti", "N", "Ti", "N", "Ti", "N", "N", "Ti", "Ti", "Ti", "Ti", "Ti", "Ti", "Ti", "Ti", "N", "N", "N", "N", "Ti", "Ti", "Ti", "Ti"], "cartesian_positions_angstrom": [[-0.75, 1.219, -13.459], [-3.305, 4.686, -13.481], [-6.859, 2.939, -13.412], [-5.654, 1.14, -13.402], [-8.124, 4.714, -13.364], [-2.031, 2.955, -13.367], [-3.257, 2.033, -12.019], [-4.273, 0.265, -11.977], [-5.631, 3.787, -11.983], [-7.986, 2.073, -11.923], [-9.445, 0.42, -11.893], [-6.833, 0.295, -11.891], [-0.97, 3.848, -11.737], [-9.183, 3.065, -10.636], [-2.041, 2.503, -10.582], [-8.142, 4.768, -10.503], [-4.546, 2.827, -10.516], [-5.384, 0.911, -10.444], [-0.631, 1.244, -10.34], [-1.685, 4.906, -10.118], [-3.131, 3.779, -9.528], [-6.577, 4.992, -9.361], [-6.701, 2.856, -9.307], [-4.039, 0.206, -9.218], [-9.07, 0.599, -9.159], [-3.193, 3.279, -7.718], [-6.513, 5.163, -7.373], [-9.697, 3.239, -7.477], [-9.679, 5.142, -7.402], [-3.306, 0.185, -7.359], [-6.483, 3.136, -7.432], [-1.632, 0.651, -6.593], [-1.535, 2.64, -6.591], [-4.927, 0.648, -6.474], [-8.081, 0.597, -6.47], [-8.177, 2.559, -6.534], [-4.843, 2.621, -6.552], [-4.866, -0.005, -4.599], [-4.838, 3.248, -4.717], [-1.613, 0.008, -4.663], [-1.639, 3.248, -4.722], [-8.096, -0.028, -4.614], [-8.092, 3.227, -4.668], [-6.478, 2.62, -3.74], [-6.478, 0.64, -3.74], [-3.239, 2.62, -3.74], [-3.239, 0.64, -3.74], [0.0, 2.62, -3.74], [0.0, 0.64, -3.74], [-3.239, 0.008, -1.87], [-3.239, 3.253, -1.87], [0.0, 0.008, -1.87], [0.0, 3.253, -1.87], [-6.478, 0.008, -1.87], [-6.478, 3.253, -1.87], [-4.858, 2.62, -0.935], [-4.858, 0.64, -0.935], [-1.619, 2.62, -0.935], [-1.619, 0.64, -0.935], [-8.097, 2.62, -0.935], [-8.097, 0.64, -0.935], [-1.619, 0.008, 0.935], [-1.619, 3.253, 0.935], [-8.097, 0.008, 0.935], [-8.097, 3.253, 0.935], [-4.858, 0.008, 0.935], [-4.858, 3.253, 0.935], [-3.239, 2.62, 1.87], [-3.239, 0.64, 1.87], [0.0, 2.62, 1.87], [0.0, 0.64, 1.87], [-6.478, 2.62, 1.87], [-6.478, 0.64, 1.87], [0.0, 0.008, 3.74], [0.0, 3.253, 3.74], [-6.478, 0.008, 3.74], [-6.478, 3.253, 3.74], [-3.239, 0.008, 3.74], [-3.239, 3.253, 3.74], [-1.621, 2.617, 4.664], [-1.615, 0.632, 4.698], [-8.099, 2.612, 4.642], [-8.102, 0.635, 4.672], [-4.855, 2.626, 4.658], [-4.856, 0.648, 4.661], [-4.833, 5.225, 6.496], [-8.136, 5.204, 6.51], [-1.588, 5.21, 6.547], [-8.126, 3.229, 6.526], [-1.624, 3.228, 6.562], [-4.845, 3.246, 6.555], [-6.485, 0.636, 7.38], [-6.492, 2.613, 7.407], [-3.226, 0.628, 7.461], [-0.006, 2.566, 7.454], [-3.239, 2.609, 7.49], [-9.7, 0.58, 7.563], [-6.469, 5.206, 9.175], [-3.241, 5.204, 9.287], [-6.566, 3.231, 9.299], [-0.013, 3.154, 9.35], [-9.675, 5.128, 9.422], [-3.244, 3.221, 9.417], [-4.908, 0.704, 10.132], [-8.139, 2.469, 10.243], [-4.94, 2.705, 10.265], [-1.607, 2.496, 10.279], [-1.615, 0.528, 10.308], [-7.985, 0.5, 10.369], [-7.114, 4.784, 11.837], [-2.207, 4.883, 11.992], [-4.371, 0.574, 11.978], [-5.912, 3.161, 12.092], [-8.344, 3.123, 12.129], [-1.182, 3.199, 12.17], [-3.639, 2.34, 12.418], [-7.118, 2.1, 13.351], [-9.525, 3.999, 13.39], [-4.622, 3.728, 13.426], [-5.773, 0.408, 13.449], [-2.112, 2.172, 13.511], [-8.301, 0.404, 13.512], [-1.162, 0.437, 13.598], [-8.289, 3.022, 14.851], [-7.031, 4.786, 14.916], [-3.406, 2.995, 14.963], [-9.525, 1.234, 14.949], [-4.705, 1.256, 14.949], [-2.194, 4.764, 15.026], [-7.117, 2.162, 16.384], [-9.463, 3.86, 16.392], [-5.85, 0.396, 16.406], [-4.595, 3.867, 16.434], [-1.003, 0.408, 16.447], [-2.267, 2.15, 16.47], [-3.435, 3.009, 17.93], [-8.287, 3.018, 17.876], [-2.161, 4.752, 17.938], [-7.025, 4.768, 17.884], [-4.696, 1.259, 17.909], [-9.546, 1.263, 17.905], [-2.272, 2.146, 19.427], [-7.12, 2.148, 19.358], [-4.597, 3.887, 19.4], [-9.452, 3.867, 19.376], [-0.998, 0.397, 19.4], [-5.852, 0.41, 19.387], [-3.442, 3.006, 20.894], [-8.286, 3.02, 20.844], [-2.172, 4.767, 20.894], [-7.014, 4.757, 20.851], [-4.706, 1.263, 20.91], [-9.54, 1.254, 20.86]]}, "structure_relaxed_in_r2scan": {"lattice_angstrom": [[0.0, 5.226, 0.0], [-9.716, 0.0, 0.0], [-3.856, -2.57, 35.814]], "species": ["Ti", "Ti", "N", "Ti", "Ti", "N", "Ti", "N", "Ti", "Ti", "N", "N", "Ti", "O", "N", "Ti", "O", "Ti", "Ti", "O", "Ti", "O", "Zn", "O", "O", "O", "Zn", "O", "Zn", "Zn", "O", "O", "Zn", "O", "O", "Zn", "Zn", "Zn", "O", "Zn", "O", "Zn", "O", "Zn", "O", "Zn", "O", "Zn", "O", "Zn", "O", "Zn", "O", "Zn", "O", "Zn", "O", "Zn", "O", "Zn", "O", "Zn", "O", "Zn", "O", "Zn", "O", "Zn", "O", "Zn", "O", "Zn", "O", "Zn", "O", "Zn", "O", "Zn", "O", "Zn", "O", "Zn", "O", "Zn", "O", "Zn", "Zn", "Zn", "O", "O", "O", "O", "Zn", "O", "Zn", "Zn", "O", "Zn", "Zn", "O", "O", "Zn", "O", "O", "Zn", "Zn", "Zn", "O", "O", "Zn", "Zn", "Zn", "O", "O", "O", "O", "Ti", "Ti", "Ti", "N", "Ti", "O", "N", "N", "Ti", "N", "Ti", "Ti", "Ti", "Ti", "Ti", "N", "Ti", "N", "Ti", "N", "N", "Ti", "Ti", "Ti", "Ti", "Ti", "Ti", "Ti", "Ti", "N", "N", "N", "N", "Ti", "Ti", "Ti", "Ti"], "cartesian_positions_angstrom": [[-0.72, 1.271, -13.447], [-3.325, 4.678, -13.487], [-6.848, 2.959, -13.422], [-5.627, 1.19, -13.411], [-8.117, 4.74, -13.373], [-2.044, 2.995, -13.363], [-3.218, 2.003, -11.986], [-4.255, 0.281, -11.973], [-5.645, 3.816, -11.981], [-7.942, 2.075, -11.94], [-9.401, 0.376, -11.951], [-6.816, 0.326, -11.926], [-0.981, 3.888, -11.708], [-9.186, 3.049, -10.665], [-2.06, 2.52, -10.509], [-8.163, 4.788, -10.533], [-4.562, 2.867, -10.494], [-5.37, 0.907, -10.446], [-0.622, 1.281, -10.425], [-1.726, 4.93, -10.194], [-3.14, 3.767, -9.527], [-6.564, 4.925, -9.422], [-6.682, 2.842, -9.336], [-4.043, 0.24, -9.197], [-9.118, 0.534, -9.191], [-3.201, 3.3, -7.679], [-6.502, 5.168, -7.429], [-9.7, 3.255, -7.419], [-9.677, 5.158, -7.425], [-3.307, 0.212, -7.379], [-6.482, 3.147, -7.441], [-1.637, 0.659, -6.585], [-1.564, 2.652, -6.593], [-4.932, 0.662, -6.475], [-8.061, 0.601, -6.487], [-8.159, 2.564, -6.534], [-4.839, 2.635, -6.561], [-4.867, -0.002, -4.618], [-4.841, 3.25, -4.706], [-1.614, 0.008, -4.678], [-1.64, 3.252, -4.701], [-8.094, -0.024, -4.639], [-8.091, 3.232, -4.652], [-6.478, 2.62, -3.74], [-6.478, 0.64, -3.74], [-3.239, 2.62, -3.74], [-3.239, 0.64, -3.74], [0.0, 2.62, -3.74], [0.0, 0.64, -3.74], [-3.239, 0.008, -1.87], [-3.239, 3.253, -1.87], [0.0, 0.008, -1.87], [0.0, 3.253, -1.87], [-6.478, 0.008, -1.87], [-6.478, 3.253, -1.87], [-4.858, 2.62, -0.935], [-4.858, 0.64, -0.935], [-1.619, 2.62, -0.935], [-1.619, 0.64, -0.935], [-8.097, 2.62, -0.935], [-8.097, 0.64, -0.935], [-1.619, 0.008, 0.935], [-1.619, 3.253, 0.935], [-8.097, 0.008, 0.935], [-8.097, 3.253, 0.935], [-4.858, 0.008, 0.935], [-4.858, 3.253, 0.935], [-3.239, 2.62, 1.87], [-3.239, 0.64, 1.87], [0.0, 2.62, 1.87], [0.0, 0.64, 1.87], [-6.478, 2.62, 1.87], [-6.478, 0.64, 1.87], [0.0, 0.008, 3.74], [0.0, 3.253, 3.74], [-6.478, 0.008, 3.74], [-6.478, 3.253, 3.74], [-3.239, 0.008, 3.74], [-3.239, 3.253, 3.74], [-1.62, 2.616, 4.673], [-1.614, 0.632, 4.693], [-8.1, 2.613, 4.654], [-8.101, 0.635, 4.671], [-4.856, 2.624, 4.666], [-4.855, 0.647, 4.656], [-4.823, 5.23, 6.504], [-8.126, 5.21, 6.523], [-1.578, 5.216, 6.557], [-8.118, 3.234, 6.528], [-1.611, 3.234, 6.556], [-4.839, 3.252, 6.548], [-6.473, 0.642, 7.384], [-6.482, 2.618, 7.421], [-3.216, 0.636, 7.458], [0.0, 2.574, 7.473], [-3.229, 2.618, 7.496], [-9.692, 0.588, 7.567], [-6.44, 5.225, 9.198], [-3.221, 5.23, 9.302], [-6.543, 3.247, 9.296], [0.001, 3.165, 9.356], [-9.661, 5.141, 9.446], [-3.219, 3.244, 9.39], [-4.876, 0.726, 10.149], [-8.115, 2.485, 10.253], [-4.91, 2.732, 10.278], [-1.6, 2.521, 10.309], [-1.602, 0.547, 10.33], [-7.966, 0.512, 10.369], [-7.113, 4.805, 11.878], [-2.212, 4.885, 12.028], [-4.357, 0.704, 12.039], [-5.945, 3.134, 12.09], [-8.359, 3.123, 12.127], [-1.187, 3.195, 12.199], [-3.609, 2.511, 12.234], [-7.16, 2.108, 13.362], [-9.523, 3.977, 13.392], [-4.635, 3.774, 13.365], [-5.804, 0.418, 13.427], [-2.198, 2.076, 13.451], [-8.312, 0.401, 13.519], [-1.124, 0.398, 13.596], [-8.318, 3.022, 14.874], [-7.041, 4.782, 14.928], [-3.438, 2.993, 14.906], [-9.557, 1.25, 14.936], [-4.762, 1.29, 14.986], [-2.186, 4.719, 15.042], [-7.188, 2.117, 16.412], [-9.418, 3.909, 16.424], [-5.877, 0.379, 16.42], [-4.552, 3.911, 16.446], [-1.009, 0.411, 16.45], [-2.35, 2.089, 16.451], [-3.451, 2.997, 17.937], [-8.303, 3.013, 17.9], [-2.108, 4.675, 17.938], [-6.972, 4.696, 17.914], [-4.784, 1.324, 17.921], [-9.638, 1.324, 17.93], [-2.356, 2.085, 19.436], [-7.207, 2.075, 19.392], [-4.536, 3.944, 19.425], [-9.398, 3.923, 19.409], [-1.015, 0.393, 19.414], [-5.87, 0.402, 19.422], [-3.448, 3.0, 20.923], [-8.31, 3.008, 20.881], [-2.14, 4.724, 20.906], [-6.979, 4.708, 20.888], [-4.768, 1.304, 20.933], [-9.596, 1.271, 20.883]]}}], "notes_on_the_results": {"notes": ["in cell 1 one or more of the contact's atoms have at least four O neighbours, as in their oxide, which the mixed layer's thickness can miss; the barrier is that of this reacted interface", "in cell 1 the two interfaces together hold much more O than the semiconductor's formula gives, as the search could add and remove atoms; a real contact with less O to draw on could have another barrier", "at electron barriers under 0.37 eV the Fermi level is inside r²SCAN's own conduction band, whose electrons may hold the barrier up", "a negative interface energy may mean that the two crystals gain by reacting, or may come from where a free chemical potential was put in its range. The barrier is that of the arrangements found, and another search could give a different one", "the search could add or remove atoms at the chemical potentials given, as if from a reservoir, and the interface energy includes what that gained; had the two crystals been their only source, with pure elements left over, the same cells would give 0.00 J/m², or less if those elements reacted in turn"]}, "run_times": ["structure search with the learned potential PET-MAD, 2 runs (153 to 191 atoms): 712 to 770 s each on 16 vCPUs (AMD EPYC).", "r²SCAN relaxation in our DFT code (153 atoms): 385 s on 16 vCPUs (AMD EPYC).", "r²SCAN single point in our DFT code (153 atoms): 1,451 s on 16 vCPUs (Intel Xeon)."]}